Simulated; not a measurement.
{"formula": "Hf3FeRu4", "space_group": "P4/mmm", "property": "Bader charges", "method": {"name": "r²SCAN, with Bader's analysis of the density", "program": "our DFT code", "known_error": "In our tests on over 100 crystals, our DFT code's and VASP's mean charges of an element differed by 0.01 e in the median, and by about 0.3 e at most, in perchlorates, where our DFT code's match a calculation with all the electrons."}, "notes": ["Sites are numbered by element in the order of the structure's list, and are given only where an element's atoms differ by 0.05 e or more.", "A Bader charge is not an oxidation state: in a salt it's usually smaller, and in an alloy it also counts how the atoms share the space.", "Our own script averages the atoms' charges, and gives any maximum of the density on a bond between two like atoms of a non-metal or metalloid to those atoms.", "Electrons between the atoms, as in an electride, count as an atom's unless the density has a maximum there.", "The values leave out spin–orbit coupling.", "The remaining notes are on the crystal's structure and ground state.", "r²SCAN puts the magnetic metals Cr, Fe and Co too low in energy beside many of their compounds, so one that has been made can seem unstable, most of all where that element is among its competing phases.", "r²SCAN can give a metal moments that are too large, or that the real one lacks, and can choose the wrong order."], "caution": "The crystal's structure or ground state is in some doubt; see the notes after the results.", "values": {"mean_charges_e": {"Hf": 1.57, "Fe": 0.51, "Ru": -1.31}, "charges_of_unlike_sites_e": {"Ru1": -1.53, "Ru2": -1.08}, "mean_basin_volumes_Å3": {"Hf": 12.6, "Fe": 11.4, "Ru": 19.7}}, "structure": {"cell": {"a": 3.193, "c": 12.546}, "sites": [["Hf", "1a", 0, 0, 0], ["Hf", "2g", 0, 0, 0.2612], ["Fe", "1b", 0, 0, 0.5], ["Ru", "2h", 0.5, 0.5, 0.1286], ["Ru", "2h", 0.5, 0.5, 0.3861]], "relaxed_in": "r²SCAN", "starting_structure": "a calculated one from the Alexandria database"}, "ground_state": {"method": "r²SCAN", "program": "our DFT code", "energy_above_hull_meV_per_atom": 36, "magnetic_order": "ferromagnetic", "kind_of_order_is_decided_in_this_method": false}, "notes_on_the_results": {"notes": ["The remaining notes are on the crystal's structure and ground state.", "The magnetic order is undecided, since the lowest states are too close to rank with confidence."]}, "run_times": {"this_property": ["Our DFT code, r²SCAN single point with Bader charges (8 atoms, 676 k-points, spin-polarised): 67 s on 4 vCPUs (Intel Xeon)."]}}